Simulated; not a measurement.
{"title": "Sb dissolved in V₂N", "series": ["Guests in V₂N, between the sites", "Guests in V₂N, on the N site", "Guests in V₂N, on the V site", "Sb in conducting nitrides, between the sites", "Sb in conducting nitrides, on a metal's site", "Sb in conducting nitrides, on a non-metal's site"], "method": "Plane-wave PAW DFT in our DFT code, in a neutral periodic cell of the ideal crystal, of fixed size, at 0 K, with no zero-point energy or spin–orbit coupling. The learned potential PET-MAD-S 1.6 proposed starting structures, and gives none of the values. r²SCAN relaxed them with quicker settings: a 2×2×2 k-mesh, a smearing of 0.2 eV, coarser grids, larger cores for a host's late metals, and plane waves that fade out around 390 eV. r²SCAN's energies are single points at those structures, on a 6×6×6 mesh (interpolated from a coarser one) with that cutoff at 510 eV and a search for lower electronic and magnetic states, and are extrapolated from a smearing of 0.1 eV to none. PBEsol, RPBE and optB86b-vdW gave single points on the coarse mesh, with spin only where r²SCAN has moments and with those structures stretched to each one's own lattice, and take r²SCAN's correction for the mesh.", "definitions": "A solution energy is that of putting one guest atom in the crystal, and is positive where that costs energy. The guest comes from rhombohedral Sb. A removed host atom goes to a reservoir at either of two limits. Each is where the host meets that pure element (body-centred cubic V; N₂ gas) or, if that comes first, where the other element's vacancies cost nothing. Each method has its own limits, which are named as in r²SCAN. These are outer bounds, which ignore antisites, the host's other compounds and any that the guest would form. A relaxation volume is by how much the defect would swell the crystal at a fixed shape (which the bulk modulus also assumes), from the cell's pressure. The strain energy is roughly what that swelling would take off the solution energy, and hasn't been taken off. A route's highest saddle includes the making of any vacancy, and so is its activation energy in equilibrium, along its easiest direction. Routes and sites that aren't listed aren't compared, and may be lower.", "known_errors": "These solution energies haven't been checked against measurements. Interstitials' barriers in compounds haven't been checked against measurements. In compounds, activation energies were on average 51% off the measured ones, and 9 of 10 were too high. That misses our mark for the values. In tests, a final mesh 1.6 times as dense moved 9 solution energies by 0.03 eV on average (0.9% of their size, and 0.06 eV at most). Cells of twice the size moved 15 solution energies by 0.05 eV on average (1.4% of their size, and 0.19 eV at most). VASP in our DFT code's place moved 9 solution energies by 0.01 eV on average (0.3% of their size, and 0.03 eV at most).", "doubts": ["Some of these results are doubtful; see the notes after them."], "host": {"name": "V₂N", "structure": "ε-Fe₂N type, a hexagonal metal with half its octahedral holes filled", "space_group": "P-31m (162)", "r²SCAN lattice constants, Å": [4.876, 4.876, 4.515], "r²SCAN bulk modulus, GPa": 287, "supercell": "108 sites, at least 10.75 Å from their images", "formation energy, eV per atom": {"r²SCAN": -1.1, "PBEsol": -1.12, "RPBE": -0.85, "optB86b-vdW": -1.1}, "r²SCAN mean Bader charges, e": {"V": 0.89, "N": -1.79}, "r²SCAN chemical potentials, in eV from the pure elements'": {"V-rich": {"V": 0.0, "N": -3.29}, "N-rich": {"V": -1.64, "N": 0.0}}}, "sites": {"on the V site": {"solution energy, eV": {"against pure V": {"r²SCAN": 5.21, "PBEsol": 4.89, "RPBE": 4.83, "optB86b-vdW": 4.96}, "V-rich": {"r²SCAN": 5.21, "PBEsol": 4.89, "RPBE": 4.83, "optB86b-vdW": 4.96}, "N-rich": {"r²SCAN": 3.56, "PBEsol": 3.21, "RPBE": 3.56, "optB86b-vdW": 3.31}}, "agreement": "r²SCAN, PBEsol, RPBE and optB86b-vdW put its value against pure V from 4.83 to 5.21 eV, a spread of 7% of r²SCAN's value.", "in r²SCAN": {"guest's nearest atoms' distances, Å": {"N": [2.19, 2.27, 2.27], "V": [2.66, 2.72, 2.72]}, "guest's Bader charge, e": -0.01, "guest's Bader volume, Å³": 18.4, "guest's moment, μB": 0.0, "relaxation volume, Å³": 8.8, "those distances in the perfect crystal, Å": {"N": [1.98, 1.98, 1.98]}, "guest's distance from the site, Å": 0.12, "largest move of a host atom, Å": 0.3, "strain energy of the fixed cell, eV": 0.06, "atoms around the guest (x y z from it, Å)": "N -0.92 1.60 1.18; N -0.86 -1.58 -1.38; N 1.80 -0.04 -1.38; V 0.82 -1.41 2.10; V -1.65 0.02 2.16; V 0.82 1.44 2.16; V -2.48 1.41 -0.07; V 0.02 2.85 -0.07; V 2.49 1.40 -0.15; V -2.45 -1.45 -0.15; V -0.01 -2.86 -0.14; V 2.48 -1.42 -0.14; V -1.60 -0.07 -2.41; V 0.86 1.35 -2.41; V 0.85 -1.46 -2.42; N 1.64 -2.84 0.99; N -3.24 -0.01 -1.26; N 1.63 2.80 -1.26"}}, "on the N site": {"solution energy, eV": {"against pure N": {"r²SCAN": 9.03, "PBEsol": 9.09, "RPBE": 8.17, "optB86b-vdW": 8.9}, "V-rich": {"r²SCAN": 5.74, "PBEsol": 5.72, "RPBE": 5.62, "optB86b-vdW": 5.61}, "N-rich": {"r²SCAN": 9.03, "PBEsol": 9.09, "RPBE": 8.17, "optB86b-vdW": 8.9}}, "agreement": "r²SCAN, PBEsol, RPBE and optB86b-vdW put its value against pure N from 8.17 to 9.09 eV, a spread of 10% of r²SCAN's value.", "in r²SCAN": {"guest's nearest atoms' distances, Å": {"V": [2.35, 2.35, 2.35, 2.66, 2.66, 2.66, 2.9, 2.9, 2.9]}, "guest's Bader charge, e": -1.22, "guest's Bader volume, Å³": 21.3, "guest's moment, μB": 0.0, "relaxation volume, Å³": 19.5, "those distances in the perfect crystal, Å": {"V": [1.98, 1.98, 1.98, 1.98, 1.98, 1.98]}, "guest's distance from the site, Å": 0.96, "largest move of a host atom, Å": 0.72, "strain energy of the fixed cell, eV": 0.3, "atoms around the guest (x y z from it, Å)": "V -1.18 -2.04 0.02; V -1.18 2.04 0.02; V 2.35 0.00 0.02; V -1.67 0.00 -2.08; V 0.83 1.44 -2.08; V 0.83 -1.44 -2.08; V 0.83 -1.44 2.37; V 0.83 1.44 2.37; V -1.66 0.00 2.37; N 2.53 -1.45 1.32; N -2.52 -1.46 1.32; N -0.01 -2.92 1.32; N 2.53 1.45 1.32; N -2.52 1.46 1.32; N -0.01 2.92 1.32; V 1.61 -2.79 0.15; V 1.61 2.79 0.15; V -3.22 0.00 0.15; N 0.00 0.00 3.48", "each Wyckoff site's energy over the lowest, with the quicker settings, eV": [["1a", 0.0], ["2d", 0.21]]}}, "added, as an interstitial": {"solution energy, eV": {"r²SCAN": 7.16, "PBEsol": 7.13, "RPBE": 6.97, "optB86b-vdW": 6.93}, "agreement": "r²SCAN, PBEsol, RPBE and optB86b-vdW put it from 6.93 to 7.16 eV, a spread of 3% of r²SCAN's value.", "in r²SCAN": {"form": "The guest lies off the sites, 0.99 Å from the nearest. Empty or shared sites: N (1.0 Å from the guest), V (1.6 Å from the guest), V (1.6 Å from the guest), V (1.6 Å from the guest). An atom of V (2.4 Å from the guest) lies off the sites, 1.93 Å from an atom of N. An atom of V (2.4 Å from the guest) lies off the sites, 1.93 Å from an atom of N. An atom of V (2.4 Å from the guest) lies off the sites, 1.93 Å from an atom of N. An atom of N (3.1 Å from the guest) lies off the sites, 1.96 Å from an atom of V.", "guest's nearest atoms' distances, Å": {"V": [2.38, 2.38, 2.38, 2.67, 2.67, 2.67, 2.86, 2.86, 2.86]}, "guest's Bader charge, e": -1.03, "guest's Bader volume, Å³": 21.0, "guest's moment, μB": 0.0, "relaxation volume, Å³": 24.8, "atoms around the guest (x y z from it, Å)": "V -1.43 1.86 -0.42; V 2.32 0.31 -0.42; V -0.90 -2.16 -0.42; V 0.81 -1.46 2.08; V 0.86 1.44 2.08; V -1.67 0.03 2.08; V 0.83 -1.40 -2.36; V 0.79 1.42 -2.36; V -1.63 -0.02 -2.36; N 0.00 0.00 3.10; N 0.04 -2.97 1.07; N 2.55 1.52 1.07; N -2.59 1.45 1.07; N 2.51 -1.45 -1.29; N -2.51 -1.45 -1.29; N 0.00 2.90 -1.29; V 1.66 -2.84 -0.14; V -3.28 -0.02 -0.14; V 1.63 2.85 -0.14", "strain energy of the fixed cell, eV": 0.49}}}, "compared": {"V-rich": {"lowest of these sites": {"r²SCAN": "V site", "PBEsol": "V site", "RPBE": "V site", "optB86b-vdW": "V site"}, "each route's highest saddle over the guest on its lowest site, eV": {"as an interstitial": {"r²SCAN": 4.79, "PBEsol": 4.75, "RPBE": 4.65, "optB86b-vdW": 4.45}, "by V vacancies": {"r²SCAN": 4.74, "PBEsol": 5.14, "RPBE": 4.42, "optB86b-vdW": 4.86}}, "lowest of these routes": {"r²SCAN": "by V vacancies", "PBEsol": "as an interstitial", "RPBE": "by V vacancies", "optB86b-vdW": "as an interstitial"}}, "N-rich": {"lowest of these sites": {"r²SCAN": "V site", "PBEsol": "V site", "RPBE": "V site", "optB86b-vdW": "V site"}, "each route's highest saddle over the guest on its lowest site, or in a pair with a vacancy where that lies lower, eV": {"as an interstitial": {"r²SCAN": 7.56, "PBEsol": 7.25, "RPBE": 6.75, "optB86b-vdW": 7.07}, "by V vacancies": {"r²SCAN": 4.22, "PBEsol": 4.27, "RPBE": 3.98, "optB86b-vdW": 4.19}}, "such a pair's depth under the lowest site, with its vacancy paid for and with no clusters, eV": {"on V sites": {"r²SCAN": 1.12, "PBEsol": 0.82, "RPBE": 0.83, "optB86b-vdW": 0.97}}, "lowest of these routes": {"r²SCAN": "by V vacancies", "PBEsol": "by V vacancies", "RPBE": "by V vacancies", "optB86b-vdW": "by V vacancies"}}}, "notes_on_the_results": {"doubts": ["The route by V vacancies has doubts, which its own record lists."]}, "run_times": ["r²SCAN relaxation of the perfect supercell, in our DFT code (108 atoms): 55 s on 16 vCPUs (AMD EPYC).", "r²SCAN single points at the full cutoff, on the fine mesh with a search for lower electronic states, and on the coarse mesh, in our DFT code (108 atoms): 657 s on 16 vCPUs (AMD EPYC).", "single points in PBEsol, RPBE, optB86b-vdW, in our DFT code (108 atoms): 103 s on 8 vCPUs (AMD EPYC).", "relaxations of a reference crystal or molecule in each functional, in our DFT code, 8 runs (1 to 9 atoms): 8 to 54 s each on 8 vCPUs (AMD EPYC).", "a search for single sites' forms with the learned potential PET-MAD-S 1.6, which only proposes structures, 2 runs (108 atoms): 80 to 248 s each on 4 vCPUs (AMD EPYC).", "r²SCAN relaxations of one site, in our DFT code, 2 runs (108 atoms): 73 to 450 s each on 8 vCPUs (AMD EPYC 9755).", "r²SCAN single points at the full cutoff, on the fine mesh with a search for lower electronic states, and on the coarse mesh, in our DFT code, 6 runs (108 to 109 atoms): 35 to 41 s each on one H100.", "single points in PBEsol, RPBE, optB86b-vdW, in our DFT code, 3 runs (108 to 109 atoms): 10 to 22 s each on one H100.", "a search for forms and paths with the learned potential PET-MAD-S 1.6, which only proposes structures (109 atoms): 3,561 s on 8 vCPUs (AMD EPYC).", "a stretch of the search for the lowest path, which is many r²SCAN relaxations and elastic bands, in our DFT code (109 atoms): 633 s on one H100."]}